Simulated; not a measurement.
{"material": "amorphous ZrO₂", "defect": "Sn in place of Zr", "method": "These results are calculated by density functional theory, in the hybrid HSE06 unless a key names another functional. The film is modelled by 6 periodic cells, with no surface, which were chosen from 12 for a low energy and a wide gap. First the learned potential PET-MAD-S 1.6 quenched them from the melt at about 70 K/ps, with springs to keep hot anions from pairing. r²SCAN then aged each by keeping whichever of over 100 local disturbances lowered it, and r²SCAN+rVV10 relaxed it to zero stress. Plain r²SCAN then relaxed its atoms once more. Each site is a random Zr atom of a cell. The film only relaxes about the defect, and isn't melted or annealed with it, so an impurity that was there during growth may be bonded otherwise. Our plane-wave PAW DFT code relaxed each charge at fixed volume and spin, first in r²SCAN (500 eV) from distorted starts and from the neighbouring charges' structures, and then in HSE06 (450 eV) from the best of those, at Γ. Spin–orbit coupling and zero-point motion are left out. Charged cells have Kumagai and Oba's correction, and vertical levels that of Gake et al., both in our own code, with the film's dielectric constants from perturbation theory in r²SCAN, at Γ in one to three of its cells.", "known_error": "In our tests, mostly on vacancies, H and main-group guests in oxides and nitrides, a site's thermodynamic level in HSE06 moved by 0.05 eV in VASP at the same structures (root mean square), by 0.2 in a cell four times as large, and by 0.2 with 60% more starts, which moved a mean of six sites by 0.1. Most hardly moved, and a few by 1 eV or more. Those starts moved HSE06's vertical levels by 0.4 eV, and formation energies in both HSE06 and r²SCAN by 0.2, apart from two sites in Si₃N₄. Where we compared them, HSE06's gaps of such cells lay from about 1.5 eV under measured ones (SiO₂ and AlN) to about 1 over (Nb₂O₅), so whether a level near an edge is in a real film's gap isn't settled.", "check_against_measurements": "In HSE06, eleven vertical levels in amorphous oxides were 0.9 eV from measured absorption, photoemission and detrapping energies (root mean square), which misses our bar of 0.6, though an absorption also has the attraction that these leave out. The error in a change was 1.2 eV, against 2.1 for predicting none. HSE06's thermodynamic levels in two silicate glasses failed against redox potentials in melts: under 80% of pairs were in order, and changes were worse than predicting none. A melt compensates each charge and these cells don't, and the errors follow the defect's charge, by about 1 eV for each unit.", "definitions": "A level is the Fermi level at which two relaxed charges are equal in energy, whatever barrier lies between them. A vertical level keeps the atoms of its first charge, and has no attraction between electron and hole. Each method's edges are its own highest filled and lowest empty levels of the same cell with nothing added. They can be tail states, and they and the film's own traps can lie on the miscoordinated atoms that a fast quench leaves. U is the level at which a charge gains an electron less that at which it loses one. It is given only at sites where every carrier is on or beside the defect, and the spin on the Sn changes in both steps with no bond between anions made or broken, so its mean needn't be the difference of the mean levels. A carrier counts as spread if under about half of it lies in a sphere of 15 atoms' volume. So small a cell can't hold a shallow, hydrogen-like state. A state with no unpaired electron is spin-restricted. Each method has its own state of each charge, which is the lowest that it found, except that one with a spread carrier has to be 0.7 eV lower to count, and one with a carrier trapped elsewhere 0.5 eV. Charges that weren't tried can be lower, as the film itself can trap further carriers. A bond is any contact within 0.45 Å of the covalent radii's sum that no third atom bridges at over 80°. Formation energies have the Fermi level at the method's own valence edge, and exchange atoms with grey Sn and ω-Zr. They leave out what the glass itself gained, where undoing the defect shows a gain. If the Sn held all the change, its formal valence would be the charge plus 4. An atom's spin or share is that in its Voronoi cell.", "charges_tried": ["+1", "0", "−1", "−2"], "site": "3 of 6", "place_angstrom": [1.77, 4.26, 8.33], "bonds_of_the_Zr_that_was_there_in_r2scan": "O at 2.01, O at 2.03, O at 2.04, O at 2.09, O at 2.16, O at 2.23 Å", "the_host_cells_atoms_by_number_of_bonds_in_r2scan": {"O": {"2": 2, "3": 44, "4": 26}, "Zr": {"5": 1, "6": 14, "7": 17, "8": 4}}, "structure_before_relaxing_made_from_the_r2scan_host": {"lattice_angstrom": [[10.934, -0.122, 0.162], [-0.114, 11.28, 0.072], [0.161, 0.07, 10.862]], "positions_angstrom": {"O1": [3.13, 9.31, 3.2], "O2": [2.6, 5.38, 9.8], "O3": [5.47, 4.79, 5.38], "O4": [10.8, 6.61, 10.31], "O5": [4.55, 7.03, 3.26], "O6": [2.62, 10.76, 8.12], "O7": [4.6, 0.75, 9.43], "O8": [3.43, 4.46, 2.07], "O9": [6.38, 7.21, 7.99], "O10": [10.29, 1.44, 11.53], "O11": [7.09, 6.42, 3.68], "O12": [6.81, 1.28, 4.74], "O13": [9.45, -0.11, 6.65], "O14": [0.7, 9.49, 3.93], "O15": [7.52, 9.7, 7.96], "O16": [8.4, 7.69, 9.93], "O17": [2.09, 2.19, 8.44], "O18": [2.09, 0.56, 2.9], "O19": [9.95, 2.79, 7.47], "O20": [8.09, 10.7, 4.19], "O21": [4.83, 9.09, 8.9], "O22": [7.8, 10.85, 10.19], "O23": [1.36, 7.56, 6.01], "O24": [4.35, 2.72, 0.36], "O25": [3.5, 4.63, 7.32], "O26": [9.49, 7.07, 3.08], "O27": [10.01, 9.75, 10.71], "O28": [7.24, 2.45, 10.12], "O29": [2.85, 8.97, 0.73], "O30": [9.56, 6.37, 6.43], "O31": [8.59, 5.69, 1.14], "O32": [11.3, 3.45, 9.98], "O33": [6.01, 9.33, 2.89], "O34": [0.92, 5.54, 1.14], "O35": [10.4, 11.09, 2.65], "O36": [4.42, 11.37, 4.52], "O37": [10.81, 5.21, 4.39], "O38": [1.76, 3.09, 3.58], "O39": [4.76, 0.81, 1.92], "O40": [8.69, 3.93, 5.16], "O41": [4.44, 7.04, 6.27], "O42": [0.84, 10.7, 6.16], "O43": [-0.87, 3.77, 2.12], "O44": [10.79, 1.36, 4.8], "O45": [3.03, 5.32, 4.55], "O46": [4.48, 3.01, 3.83], "O47": [6.97, 3.86, 3.37], "O48": [7.43, 1.69, 7.17], "O49": [7.08, 4.29, 7.31], "O50": [3.61, 6.7, 0.73], "O51": [1.58, 7.08, 3.39], "O52": [0.49, 8.33, 1.2], "O53": [8.52, -2.15, 1.88], "O54": [2.6, 1.38, 5.91], "O55": [9.32, 8.7, 5.12], "O56": [7.27, 0.68, 1.59], "O57": [3.28, 9.25, 5.98], "O58": [-0.09, 0.63, 8.6], "O59": [2.0, -0.06, 10.96], "O60": [5.85, 5.12, 1.22], "O61": [8.75, 4.98, 9.45], "O62": [4.89, 2.57, 6.55], "O63": [2.16, 8.43, 9.18], "O64": [5.61, 5.13, 9.49], "O65": [1.75, 2.48, 11.95], "O66": [5.15, 10.12, 0.27], "O67": [11.18, 5.35, 8.0], "O68": [6.61, 9.12, 5.47], "O69": [5.36, 10.92, 7.0], "O70": [6.27, 7.72, 11.27], "O71": [10.48, 8.63, 8.12], "O72": [1.26, 3.57, 6.27], "Zr73": [6.75, 3.14, 5.47], "Zr74": [9.7, 6.71, 8.46], "Zr75": [10.09, 10.6, 4.74], "Zr76": [8.11, 3.04, 8.47], "Zr77": [9.52, 7.8, 0.93], "Zr78": [0.22, 1.96, 2.57], "Zr79": [1.01, 1.56, 10.16], "Zr80": [1.61, 5.07, 3.0], "Zr81": [6.15, 0.06, 3.25], "Zr82": [8.96, -0.27, 1.03], "Zr83": [0.53, 1.47, 6.7], "Zr84": [10.26, 4.59, 0.39], "Zr85": [1.49, 9.95, 1.99], "Zr86": [3.31, 3.48, 5.48], "Zr87": [4.24, 4.82, 10.97], "Zr88": [5.41, 5.53, 7.36], "Zr89": [6.99, 5.89, -0.26], "Zr90": [7.69, 8.39, 3.82], "Zr91": [8.64, 5.02, 3.35], "Zr92": [4.13, 0.97, 7.46], "Zr93": [3.44, 10.21, 9.93], "Zr94": [5.26, 5.06, 3.3], "Zr95": [5.36, 8.72, 6.94], "Zr96": [4.59, 8.38, 1.72], "Zr97": [3.38, 2.28, 2.22], "Zr98": [1.96, 7.23, 10.82], "Zr99": [10.34, 4.45, 6.24], "Zr100": [7.32, 11.15, 6.26], "Zr101": [2.62, 10.86, 4.73], "Zr102": [10.79, 7.36, 4.73], "Zr103": [9.37, 10.25, 8.75], "Zr104": [3.12, 7.51, 4.69], "Zr105": [1.57, 9.12, 7.35], "Zr106": [6.62, 9.15, 9.83], "Zr107": [5.93, 1.19, 10.98], "Sn108": [1.77, 4.26, 8.33]}}, "gap_in_hse06_ev": 5.15, "gap_in_r2scan_ev": 3.99, "levels": [{"charges": "+1/0", "above_valence_edge_in_hse06_ev": 1.05, "below_conduction_edge_in_hse06_ev": 4.1, "above_valence_edge_in_r2scan_ev": 0.34, "notes_on_hse06": ["Here a carrier lies mainly on the film's atoms beyond the defect's first neighbours at charge +1, in a trap that the film has anyway or that the defect made."]}, {"charges": "0/−1", "above_valence_edge_in_hse06_ev": 4.82, "below_conduction_edge_in_hse06_ev": 0.33, "above_valence_edge_in_r2scan_ev": 4.02}, {"charges": "−1/−2", "above_valence_edge_in_hse06_ev": 3.32, "below_conduction_edge_in_hse06_ev": 1.83, "above_valence_edge_in_r2scan_ev": 2.48}, {"charges": "0/−2", "above_valence_edge_in_hse06_ev": 4.07, "below_conduction_edge_in_hse06_ev": 1.08, "above_valence_edge_in_r2scan_ev": 3.25}], "vertical_levels": [{"from_charge": "−1", "to_charge": "0", "above_valence_edge_in_hse06_ev": 3.19, "below_conduction_edge_in_hse06_ev": 1.95}, {"from_charge": "−1", "to_charge": "−2", "above_valence_edge_in_hse06_ev": 5.1, "below_conduction_edge_in_hse06_ev": 0.05}, {"from_charge": "−2", "to_charge": "−1", "above_valence_edge_in_hse06_ev": 1.77, "below_conduction_edge_in_hse06_ev": 3.38}], "u_by_charge_in_hse06_ev": {"−1": -1.5}, "states_in_hse06": [{"charge": "+1", "unpaired_electrons": 1, "carriers": "some trapped elsewhere in the film", "lowest_of_the_charges_tried_at_fermi_levels": "below 1.05 eV", "formation_energy_in_r2scan_ev": 5.43, "correction_included_in_hse06_ev": 0.05, "bonds_of_the_added_Sn": "O at 1.99, O at 2.01, O at 2.01, O at 2.07, O at 2.11, O at 2.26 Å", "atoms_with_most_spin": [{"atom": "O36", "spin": 0.79, "from_the_added_atom_angstrom": 6.7, "bonds": "Zr at 2.04, Zr at 2.11 Å"}, {"atom": "O1", "spin": 0.14, "from_the_added_atom_angstrom": 7.4, "bonds": "Zr at 2.17, Zr at 2.23, Zr at 2.35, Zr at 2.36 Å"}], "other_minima": [{"uncorrected_energy_over_this_in_hse06_ev": 0.69, "unpaired_electrons": 1}, {"uncorrected_energy_over_this_in_hse06_ev": 0.96, "unpaired_electrons": 1, "carriers": "on or beside the defect"}], "unpaired_electrons_tried_in_either_method": [1], "starts": {"HSE06": 3, "r²SCAN": 8}, "largest_force_ev_per_angstrom": 0.037, "relaxed_positions_of_atoms_that_moved_over_0.15_angstrom": {"O12": [6.57, 1.23, 4.73], "O36": [4.44, 11.03, 4.4], "Zr81": [6.27, 0.04, 3.15], "Zr101": [2.44, 10.83, 4.77]}}, {"charge": "0", "unpaired_electrons": 0, "lowest_of_the_charges_tried_at_fermi_levels": "above 1.05 eV and below 4.07 eV", "formation_energy_in_r2scan_ev": 5.77, "bonds_of_the_added_Sn": "O at 2.00, O at 2.01, O at 2.02, O at 2.06, O at 2.12, O at 2.24 Å", "unpaired_electrons_tried_in_either_method": [0], "starts": {"HSE06": 1, "r²SCAN": 9}, "largest_force_ev_per_angstrom": 0.037}, {"charge": "−1", "unpaired_electrons": 1, "carriers": "on or beside the defect", "formation_energy_in_r2scan_ev": 9.79, "correction_included_in_hse06_ev": 0.09, "bonds_of_the_added_Sn": "O at 2.04, O at 2.06, O at 2.06, O at 2.31, O at 2.34, O at 2.41 Å", "atoms_with_most_spin": [{"atom": "Sn108", "spin": 0.37}, {"atom": "O17", "spin": 0.14, "from_the_added_atom_angstrom": 2.3, "bonds": "Zr at 2.12, Zr at 2.18, Sn at 2.34, Zr at 2.47 Å"}, {"atom": "O2", "spin": 0.11, "from_the_added_atom_angstrom": 2.1, "bonds": "Sn at 2.06, Zr at 2.09, Zr at 2.10 Å"}], "unpaired_electrons_tried_in_either_method": [1], "starts": {"HSE06": 2, "r²SCAN": 10}, "largest_force_ev_per_angstrom": 0.025, "relaxed_positions_of_atoms_that_moved_over_0.15_angstrom": {"O2": [2.68, 5.58, 9.81], "O17": [1.98, 1.94, 8.34]}}, {"charge": "−2", "unpaired_electrons": 0, "carriers": "on or beside the defect", "lowest_of_the_charges_tried_at_fermi_levels": "above 4.07 eV", "formation_energy_in_r2scan_ev": 12.27, "correction_included_in_hse06_ev": 0.28, "bonds_of_the_added_Sn": "O at 2.04, O at 2.07, O at 2.09 Å", "unpaired_electrons_tried_in_either_method": [0, 2], "starts": {"HSE06": 1, "r²SCAN": 20}, "largest_force_ev_per_angstrom": 0.038, "relaxed_positions_of_atoms_that_moved_over_0.15_angstrom": {"O2": [2.87, 5.81, 9.69], "O6": [2.75, 10.62, 8.01], "O10": [10.38, 1.26, 11.67], "O17": [2.0, 1.74, 8.24], "O19": [9.99, 2.76, 7.32], "O32": [10.24, 3.11, 9.99], "O34": [0.99, 5.44, 1.03], "O50": [3.55, 6.75, 0.92], "O54": [2.66, 1.34, 5.77], "O58": [-0.25, 0.65, 8.63], "O61": [8.66, 5.12, 9.36], "Zr76": [8.3, 3.05, 8.59], "Zr79": [0.93, 1.71, 10.08], "Sn108": [1.92, 4.33, 8.6]}}]}